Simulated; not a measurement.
{"formula": "Pb2(SO4)F2", "space_group": "C2/c", "property": "point defect", "of": {"defect": "Cl on O's site", "site": ["O", "8f", 0.0899, 0.3609, 0.2874]}, "method": {"name": "r²SCAN supercell at one k-point, searched from several starting structures in PBEsol, corrected for its size, and set against HSE06's band edges", "program": "VASP 6.6.1, with our DFT code for the band edges and the permittivity, and pydefect 0.10.1 for the correction"}, "notes": ["Charges from +1 to −1 were calculated, in a supercell of 54 atoms whose images lie 9.6 Å apart. There, at one mean-value k-point, away from Γ, VASP relaxed twelve defect structures with PBEsol, and then, with r²SCAN, the best at each charge that the defect held. A relaxation stops, often at its first step in the second functional, once it is predicted to gain under 4 meV more in the first or 8 meV in the second, and that gain is counted. One that runs out of steps may have up to 50 meV left. The size correction (after Kumagai and Oba) uses a static permittivity of 20 to 40 by axis. Of two sites it is on the one that is lowest at a charge of +1, by 0.33 eV in PBEsol. Its other charges were started only there, and on another site its levels may differ.", "Only the nearest neighbours are listed, so longer bonds may be left out. In such a compound of Pb, HSE06's gap may be too wide as well as too narrow, and the levels' depths err with it. The edges' error also passes into the formation energies of charged states, and of those with a shallow or localised carrier.", "The remaining notes are on the crystal's structure and ground state.", "The gap in r²SCAN is typically 20 to 30% too narrow, by our tests.", "With spin–orbit coupling a gap in r²SCAN is usually too narrow, so it needn't be nearer the real one than the gap without."], "caution": "Some of these results are doubtful; see the notes after them.", "values": {"host_band_gap_eV": 5.05, "stable_charges": [1, -1], "further_charges_may_be_stable": true, "transition_levels": [{"charges": "+1/-1", "above_valence_band_eV": 2.23, "below_conduction_band_eV": 2.82}], "formation_energy_with_fermi_level_at_valence_band_top_eV": {"+1": -0.11, "-1": 4.36}, "formation_energy_with_fermi_level_in_mid_gap_eV": 1.83, "growth_for_these_energies": {"favours_the_defect": "most", "chemical_potentials_from_elements_at_0_K_eV": {"Cl": -1.2, "O": -1.86}, "in_equilibrium_with": ["Cl₂ gas at 1000 K and 1 bar", "elemental S", "solid PbClF from the Materials Project"]}}, "structure": {"cell": {"a": 14.317, "b": 4.434, "c": 8.643, "beta": 107.91}, "sites": [["Pb", "8f", 0.155, -0.0118, 0.0765], ["S", "4e", 0, 0.5463, 0.25], ["O", "8f", -0.0054, 0.2562, 0.6077], ["O", "8f", 0.0899, 0.3609, 0.2874], ["F", "8f", 0.2471, 0.4677, 0.1209]], "relaxed_in": "r²SCAN", "starting_structure": "a measured one from the Crystallography Open Database"}, "ground_state": {"method": "r²SCAN", "program": "our DFT code", "energy_above_hull_meV_per_atom": 0, "magnetic_order": "none"}, "notes_on_the_results": {"notes": ["Aligned by the mean electrostatic potential, HSE06's valence-band top lies 0.54 eV below r²SCAN's, and its conduction-band bottom 0.25 eV above r²SCAN's, whose gap is 4.26 eV with the supercell's settings. These values leave out spin–orbit coupling, which narrows the ground state's gap by 0.52 eV. Unless it is said below, a deep level stays put while those edges move, so its depth changes by that edge's shift.", "The level (+1/−1) takes more than one electron at once, but there the charge 0 lies 0.09 eV higher with its hole self-trapped (and its self-interaction taken out), so near that a negative U isn't shown.", "At a charge of +1, it has 1 S at 2.03 Å, where O had 1 S at 1.48 Å. At a charge of −1, it has 4 F at 2.75 to 3.06 Å, 5 Pb at 2.86 to 3.35 Å, 3 O at 2.87 to 3.06 Å and 1 S at 3.11 Å, where O had 1 S at 1.48 Å, 3 O at 2.42 to 2.45 Å, 2 Pb at 2.83 Å and 2 F at 2.82 to 3.06 Å, and lies 0.6 Å off the site, and one S atom has moved 1.2 Å away from the defect's site.", "The following capture's numbers are only for information, and aren't settled, since one of its two states is never stable. At a charge of 0 the defect can capture an electron from the conduction-band bottom, which frees 2.91 eV. The atoms then move, by 4.6 amu^½ Å in mass-weighted distance, and give 1.44 eV to phonons, so the emission peaks at 1.47 eV. Of that relaxation, 0.50 eV is the correction for the cell's size, mostly for the ions' polarisation beyond it. The motion and its forces are only those within the cell. By the forces that set off that motion, the phonons' mean energy is 82 meV, and so the Huang–Rhys factor is 17. That makes the band 0.81 eV wide at half its height in the cold, and 0.84 eV at 300 K. The two states' parabolas cross 0.38 eV up, which is the classical barrier to capture without light. Any error in HSE06's gap passes into these energies. This capture is at the level (0/−1), 2.14 eV above the valence-band top and 2.91 eV below the conduction-band bottom. That isn't among the levels above, since the state at a charge of 0 misses being stable by 0.09 eV where it comes nearest. In that state the hole traps itself. 28% of its orbital is on one S, with 57% in all on three O nearby. The S's 3 bonds to O, of 1.53 Å, shorten by 0.05 Å. Farther out, one F at 3.07 Å moves most, by 0.24 Å.", "With the Fermi level at the valence-band top, the formation energy is 2.22 eV at a charge of 0. By these runs that charge is never stable.", "Cl₂, F₂ and O₂ are taken as no richer than at 1000 K and 1 bar, and all else is at 0 K. With the Fermi level less than 0.11 eV above the valence-band top, or less than 0.69 eV below the conduction-band bottom, its energy is below zero, so it would form until it had pushed the Fermi level back."], "on_the_method": {"known_error": "Twenty donors' levels were 0.15 eV from measured ones on average, but the seven deeper than 0.1 eV were 0.4 off and the worst 1.4; formation energies were 0.5 eV off for Schottky and Frenkel pairs, nearly all in halides, and a like calculation of neutral oxygen vacancies was 0.8 eV off."}}, "run_times": {"this_property": ["Our DFT code, r²SCAN single point (18 atoms, 36 k-points): 10 s on 4 vCPUs (AMD EPYC).", "Our DFT code, r²SCAN single point (18 atoms, 144 k-points): 8 s on 16 vCPUs (AMD EPYC).", "Our DFT code, HSE06 single point with band energies (18 atoms, 30 k-points, bands at 3 k-points): 94 s on 16 vCPUs (AMD EPYC).", "Our DFT code, r²SCAN single point with band energies (18 atoms, 80 k-points, bands at 4 k-points): 16 s on 4 vCPUs (AMD EPYC).", "Our DFT code, r²SCAN DFPT Γ-point phonons, permittivity and Born charges with their ground state (18 atoms, 36 k-points, further k-points of its own for the field's response): 27 s on 16 vCPUs (AMD EPYC).", "pydefect, finite-size charge corrections, 18 runs: 2 to 3 s each on 4 vCPUs (AMD EPYC), summing to 42 s.", "Its runs, timed or not, include those on the perfect crystal, and any on an element, but not those behind its hull of competing phases."]}}